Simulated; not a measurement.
{"formula": "BiScO3", "space_group": "Pnma", "property": "elastic stiffness", "method": {"name": "r²SCAN, from the stresses under strains of about 1% with the atoms relaxed, at 0 K", "program": "dft", "known_error": "In our tests of r²SCAN on semiconductors and insulators without moments, the bulk modulus was typically 6% from the measured one (167 crystals), and the shear modulus 4%, mostly too high (57)."}, "notes": ["The constants are the independent ones, in Voigt's notation, with x along a and y in the plane of a and b.", "The first three moduli are a polycrystal's, as Hill's means of Reuss's and Voigt's bounds, and they give the sound speeds and the Debye temperature. The hydrostatic bulk modulus is a single crystal's, in the limit of zero pressure. The minimum conductivity is Cahill's estimate of what vibrations alone would carry in the same solid fully disordered, at high temperature, and isn't the crystal's.", "An elastically stable crystal can still have unstable vibrations.", "The values leave out spin–orbit coupling.", "The remaining notes are on the crystal's structure and ground state.", "With spin–orbit coupling a gap in r²SCAN is usually too narrow, so it needn't be nearer the real one than the gap without."], "caution": "The crystal's structure or ground state is in some doubt; see the notes after the results.", "values": {"bulk_modulus_GPa": 98.4, "shear_modulus_GPa": 61.6, "young_modulus_GPa": 153, "poisson_ratio": 0.24, "elastically_stable": true, "elastic_constants_GPa": {"C11": 219, "C12": 81.5, "C13": 55.6, "C22": 192, "C23": 39.4, "C33": 147, "C44": 53.3, "C55": 63.9, "C66": 65.9}, "density_g_per_cm3": 7.28, "hydrostatic_bulk_modulus_GPa": 95.6, "bulk_modulus_bounds_GPa": [95.6, 101], "shear_modulus_bounds_GPa": [61.0, 62.1], "universal_anisotropy_index": 0.15, "bulk_over_shear_modulus": 1.6, "young_moduli_along_x_y_z_GPa": [173, 159, 131], "linear_compressibilities_along_x_y_z_per_TPa": [2.04, 3.29, 5.13], "longitudinal_sound_speed_km_per_s": 4.98, "transverse_sound_speed_km_per_s": 2.91, "mean_sound_speed_km_per_s": 3.22, "debye_temperature_K": 401, "minimum_lattice_thermal_conductivity_W_per_m_K": 1.0}, "structure": {"cell": {"a": 11.66, "b": 16.195, "c": 5.834}, "sites": [["Bi", "4c", 0.111, 0.25, 0.1883], ["Bi", "4c", 0.3792, 0.25, 0.8206], ["Bi", "8d", 0.1349, 0.0007, 0.321], ["Sc", "8d", 0.1212, 0.1251, 0.7542], ["Sc", "8d", 0.1285, 0.6247, 0.7509], ["O", "4c", 0.1626, 0.25, 0.8207], ["O", "4c", 0.3255, 0.25, 0.1829], ["O", "8d", 0.0092, 0.1482, 0.0369], ["O", "8d", 0.015, 0.6543, 0.4661], ["O", "8d", 0.0815, 0.5007, 0.6852], ["O", "8d", 0.233, 0.1043, 0.4671], ["O", "8d", 0.2551, 0.0927, 0.9731]], "relaxed_in": "r²SCAN", "starting_structure": "a measured one from the Crystallography Open Database"}, "ground_state": {"method": "r²SCAN", "program": "dft", "energy_above_hull_meV_per_atom": 25, "magnetic_order": "none"}, "notes_on_the_results": {"notes": ["The remaining notes are on the crystal's structure and ground state.", "The ground state's band edges weren't searched for again with spin–orbit coupling, so its gap with that may be too wide.", "Without spin–orbit coupling, a wide gap in r²SCAN of an oxide of Bi is typically within about 10% of the measured edge of absorption."]}, "run_times": {"this_property": ["r²SCAN relaxation in a fixed cell for the elastic constants, 7 runs (80 atoms, 16 k-points): from 44 s (3 steps) to 2.0 min (7 steps) on 16 vCPUs (AMD EPYC), summing to 9.7 min."]}}